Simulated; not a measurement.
{"formula": "CeYPdSe3", "space_group": "Cmcm", "property": "a calculation that gave no result", "of": {"calculation": "an absorption spectrum", "settings": {"gap": "HSE06", "wavelength": 589, "thickness": 500}}, "method": {"name": "an absorption spectrum, for the crystal as relaxed in r²SCAN", "program": "dft"}, "notes": ["The remaining notes are on the crystal's structure and ground state.", "r²SCAN leaves the 4f electron of trivalent Ce at the Fermi level, which can make an insulator a metal. A partly filled 4f shell has several states in r²SCAN, and a calculation can end in one that is up to 0.1 eV per atom above the lowest.", "Beside the open 4f shell of trivalent Ce, Eu or Yb, the gap in r²SCAN usually opens at the 4f levels, and was 4 to 8 times too narrow in our tests on five oxides.", "r²SCAN can choose the wrong magnetic order, or give one to a crystal that really has none."], "caution": "The crystal's structure or ground state is in some doubt; see the notes after the results.", "structure": {"cell": {"a": 4.057, "b": 13.456, "c": 10.293}, "sites": [["Ce", "4c", 0, 0.245, 0.25], ["Y", "4a", 0, 0, 0], ["Pd", "4c", 0, 0.5266, 0.25], ["Se", "4c", 0, 0.9051, 0.25], ["Se", "8f", 0, 0.3514, 0.5603]], "relaxed_in": "r²SCAN", "starting_structure": "a calculated one from the Open Quantum Materials Database"}, "ground_state": {"method": "r²SCAN", "program": "dft", "energy_above_hull_meV_per_atom": 16, "magnetic_order": "antiferromagnetic", "kind_of_order_is_decided_in_this_method": false}, "notes_on_the_results": {"notes": ["The electrons settled in another state when the spectrum was calculated.", "The remaining notes are on the crystal's structure and ground state.", "One compound that might be among its lowest competing phases, Ce₃YSe₆ (structure by analogy, space group Pnnm, with 40 atoms in its primitive cell), went uncalculated, so the energy above the hull may be too low.", "The magnetic order is undecided, since the states that were compared may fill their orbitals differently."]}, "run_times": {"this_calculation": ["r²SCAN single point with independent-particle optics (24 atoms, 80 k-points, 1 k-point for the optics, 123 empty bands, spin-polarised): 62 s on 16 vCPUs (AMD EPYC)."]}}